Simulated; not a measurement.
{"formula": "GaAl", "space_group": "P-1", "property": "plasma frequency and Fermi velocity", "method": {"name": "r²SCAN", "program": "The DFT code and BoltzTraP2 26.3.1", "known_error": "In our tests on 28 metals, its plasma frequencies missed the measured ones by 13% in the median and were mostly too high, most of all in the magnets Fe and FeSn, at 1.7 and 2.6 times the measured."}, "notes": ["BoltzTraP2 interpolated the bands from 13443 irreducible k-points. The sums over the Fermi surface are at 300 K, without spin–orbit coupling. The plasma frequency is Drude's, unscreened. All electrons are taken to have one mean free path λ, which isn't calculated. Correlations that make electrons heavier are left out.", "The remaining notes are on the crystal's structure and ground state.", "The crystal's structure is within 0.1 Å of space group C2/m."], "structure": {"cell": {"a": 2.9, "b": 4.835, "c": 5.014, "alpha": 100.01, "beta": 106.4, "gamma": 90.45}, "sites": [["Ga", "2i", 0.1211, 0.3618, 0.2427], ["Al", "2i", 0.3722, 0.1331, 0.7452]], "relaxed_in": "r²SCAN", "starting_structure": "a calculated one from the Alexandria database"}, "values": {"plasma_frequency_eV": 11.65, "rms_fermi_velocity_1e5_m_per_s": 15.4, "resistivity_times_mean_free_path_1e-16_ohm_m2": 5.83, "lowest_plasma_frequency_eV": 11.13, "highest_plasma_frequency_eV": 12.15, "resistivity_times_mean_free_path_along_best_axis_1e-16_ohm_m2": 5.42, "resistivity_times_mean_free_path_along_worst_axis_1e-16_ohm_m2": 6.25}, "ground_state": {"method": "r²SCAN", "program": "dft", "energy_above_hull_meV_per_atom": 92, "magnetic_order": "none"}, "notes_on_the_results": {"notes": ["The plasma frequency is 12.15 eV at 11° from [1−11], 11.64 at 7° from a and 11.13 at 14° from [011], with a root mean square of 11.65. On their own k-mesh, these sums have 0.36 states per eV and atom at the Fermi level.", "The resistivity times λ is 5.42 × 10⁻¹⁶ Ω m² at 13° from [1−11], 5.87 at 6° from a and 6.25 at 15° from [011], with a harmonic mean of 5.83."]}, "run_times": {"this_property": ["r²SCAN single point with band energies, 8 runs (4 atoms, 770 k-points): from 5 s (bands at 546 k-points) to 15 s (bands at 3,361 k-points) on 16 vCPUs, summing to 77 s.", "r²SCAN single point with band energies, 3 runs (4 atoms, 770 k-points, bands at 320 k-points): 10 to 15 s each on 4 vCPUs (AMD EPYC), summing to 35 s.", "BoltzTraP2, band interpolation and Boltzmann transport, 2 runs (4 atoms, 5 bands): 10 s (546 irreducible k-points) and 15 s (1,519 irreducible k-points) on 4 vCPUs (Intel Xeon).", "BoltzTraP2, band interpolation and Boltzmann transport, 2 runs (4 atoms, 5 bands): 52 s (4,610 irreducible k-points) and 5.8 min (13,443 irreducible k-points) on 32 vCPUs (AMD EPYC).", "Together these used 4.0 vCPU-hours."]}}